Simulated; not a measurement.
{"formula": "Sr3BiAs", "space_group": "Pmmn", "property": "effective masses", "method": {"name": "r²SCAN+rVV10 without spin–orbit coupling or phonons, as the bare bands' conductivity masses, averaged over each edge's carriers at 300 K", "program": "The DFT code and BoltzTraP2 26.3.1", "known_error": "Without spin–orbit coupling, masses in compounds of Tl, Pb, Bi, Po or At can be far off, and in our tests on two lead chalcogenides were about four times the measured ones or more."}, "notes": ["A carrier's mass is the harmonic mean over directions.", "The distance to the next band is the least at one k-point, among the states within 0.1 eV of the edge.", "Spin–orbit coupling on its heavy atoms can change the masses markedly.", "Coordinates of k are in the reciprocal axes of the conventional cell.", "The remaining notes are on the crystal's structure and ground state.", "Without spin–orbit coupling, the gap in r²SCAN+rVV10 of a compound of Pb, Bi or Po can be far wider than the real one, as it is in PbTe and Bi₂Te₃.", "With spin–orbit coupling a gap in r²SCAN+rVV10 is usually too narrow, so it needn't be nearer the real one than the gap without."], "caution": "The crystal's structure or ground state is in some doubt; see the notes after the results.", "values": {"electron_mass_mₑ": 0.53, "electron_masses_by_direction_mₑ": {"along a": 0.37, "along c": 0.62, "along b": 0.75}, "electron_density_of_states_mass_mₑ": 0.56, "effective_density_of_conduction_states_at_300_K_per_cm3": 1.1e+19, "conduction_bottom_at": "Γ", "distance_to_the_next_conduction_band_eV": 0.06, "hole_mass_mₑ": 0.83, "hole_masses_by_direction_mₑ": {"along b": 0.36, "along a": 1.8, "along c": 3.7}, "hole_density_of_states_mass_mₑ": 1.3, "effective_density_of_valence_states_at_300_K_per_cm3": 3.6e+19, "valence_top_at": "zone-boundary point k = (0, 0, 0.5)", "distance_to_the_next_valence_band_eV": 0.06}, "structure": {"origin_choice": 2, "cell": {"a": 4.816, "b": 7.645, "c": 9.748}, "sites": [["Sr", "2a", 0.25, 0.25, 0.0714], ["Sr", "4e", 0.25, 0.012, 0.6596], ["Bi", "2b", 0.25, 0.75, 0.1524], ["As", "2a", 0.25, 0.25, 0.3938]], "relaxed_in": "r²SCAN+rVV10", "starting_structure": "a guess, made by putting other elements into another crystal's structure, and relaxing or resizing it with learned potentials"}, "ground_state": {"method": "r²SCAN+rVV10", "program": "dft", "energy_above_hull_meV_per_atom": 0, "magnetic_order": "none"}, "notes_on_the_results": {"notes": ["The remaining notes are on the crystal's structure and ground state.", "Learned potentials relaxed some other structures of this formula and put them higher, and DFT didn't calculate them, so one may still be lower."]}, "run_times": {"this_property": ["r²SCAN+rVV10 single point with band energies, 6 runs (10 atoms, 45 k-points): from 8 s (bands at 36 k-points) to 15 s (bands at 250 k-points) on 16 vCPUs (AMD EPYC), summing to 78 s.", "BoltzTraP2, band interpolation and Boltzmann transport (10 atoms, 6 bands, 690 irreducible k-points): 11 s on 4 vCPUs (Intel Xeon).", "Together these used 22 vCPU-minutes."]}}